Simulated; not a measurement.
{"formula": "La2Ir2O7", "space_group": "Fd-3m", "property": "vacancy", "of": {"defect": "Ir vacancy", "charge": 0}, "method": {"name": "r²SCAN supercell, relaxed in a fixed cell", "program": "dft", "known_error": "In 25 pure metals the vacancy's energy was 0.3 eV from the measured one on average and up to 1.1 eV off; no alloy or metallic compound was checked, and of magnetic compounds only two oxides, whose O vacancies were 0.3 and 0.9 eV too high."}, "notes": ["The values leave out spin–orbit coupling.", "The remaining notes are on the crystal's structure and ground state.", "Without a U, r²SCAN can turn an insulating oxide or halide with moments into a metal.", "r²SCAN can give a metal moments that are too large, or that the real one lacks, and can choose the wrong order."], "caution": "The crystal's structure or ground state is in some doubt; see the notes after the results.", "values": {"formation_energy_with_its_atom_put_in_its_element_eV": null, "element_as": null, "change_of_net_moment_muB": null}, "structure": {"origin_choice": 2, "cell": {"a": 10.495}, "sites": [["La", "16c", 0, 0, 0], ["Ir", "16d", 0.5, 0.5, 0.5], ["O", "8a", 0.125, 0.125, 0.125], ["O", "48f", 0.4214, 0.125, 0.125]], "relaxed_in": "r²SCAN", "starting_structure": "a calculated one from the Alexandria database"}, "ground_state": {"method": "r²SCAN", "program": "dft", "energy_above_hull_meV_per_atom": 22, "magnetic_order": "antiferromagnetic", "kind_of_order_is_decided_in_this_method": false}, "notes_on_the_results": {"notes": ["Its energy isn't settled. It changes the moments of atoms over 5.2 Å away by up to 0.5 μB, so the supercell has left the crystal's magnetic state. In a supercell of 88 atoms that repeats every 10.5 Å, the calculation gave 3.75 eV for the vacancy, against fcc Ir (space group Fm-3m). The cell's net moment changed by 2.57 μB. A lone vacancy's energy in this crystal may be very different, so nothing here counts as a value. A learned potential (PET-OMat) gave DFT its first guess.", "The remaining notes are on the crystal's structure and ground state.", "The magnetic order is undecided, since the lowest states are too close to rank with confidence.", "The moments vanish in a run with spin–orbit coupling, so the magnetic order that is given may exist only without it."]}, "run_times": {"this_property": ["The learned potential PET-OMat, relaxations of a supercell with a vacancy (87 atoms, 1 defect position): 79 s on 16 vCPUs (AMD EPYC).", "r²SCAN relaxation in a fixed cell, 2 runs (3×3×3 k-mesh, spin-polarised): 5.1 min (87 atoms, 6 steps) and 8.6 min (88 atoms, 5 steps) on 16 vCPUs (AMD EPYC).", "r²SCAN single point, 2 runs (44 atoms, spin-polarised): 87 s (54 k-points) and 5.5 min (256 k-points) on 4 vCPUs (AMD EPYC).", "r²SCAN single point, 2 runs (87 atoms, spin-polarised): 3.2 min (3×3×3 k-mesh) and 11 min (128 k-points) on 16 vCPUs (AMD EPYC).", "Together these used 8.2 vCPU-hours.", "Its runs, timed or not, include those on the perfect crystal, but not any shared ones behind its element's energy."]}}